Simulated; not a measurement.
{"formula": "Li4NbO4", "space_group": "I4/m", "property": "surface energy and work function", "of": {"face": "(1 1 0)", "termination": "Li, with O at 0.92 Å beneath it as cut"}, "method": {"name": "r²SCAN on a slab", "program": "dft", "known_error": "In our r²SCAN tests, work functions were 0.2 eV too low on average and up to 0.7 (37 faces of 16 crystals), and five elements' mean surface energies within 21% of measurement; compounds' are untested."}, "notes": ["The surface stress is rough: in our test on one face of a metal, it went from 0.8 to 1.9 N/m with the mesh and the thickness.", "The cut parts a slightly buckled plane of atoms, and a face that ends in the whole plane can have very different values.", "The cut breaks 22.7 Li–O (1.92 Å) bonds per nm², for the two new faces together.", "The slab is bare and stoichiometric. A learned potential (PET-OMat) chose its cut and starting positions, from which r²SCAN relaxed it. A reconstruction may have been missed, and no other thickness was tried."], "structure": {"cell": {"a": 7.634, "c": 3.266}, "sites": [["Li", "8h", 0.1573, 0.3345, 0], ["Nb", "2a", 0, 0, 0], ["O", "8h", 0.0797, 0.7587, 0]], "relaxed_in": "r²SCAN", "starting_structure": "a calculated one from the Alexandria database", "slab": {"atoms": 27, "thickness_A": 16.2, "surface_cell": {"a": 3.27, "b": 5.64, "gamma": 73.2}}}, "values": {"surface_energy_J_per_m2": 1.4, "work_function_eV": 1.79, "tensile_surface_stress_averaged_over_directions_N_per_m": -0.4, "outer_atoms_move_out_from_slab_middle_A": {"Li": -0.22}}, "ground_state": {"method": "r²SCAN", "program": "dft", "energy_above_hull_meV_per_atom": 106, "magnetic_order": "none"}, "run_times": {"this_property": ["The learned potential PET-OMat, first guess at the structure, which DFT may not use (9 atoms): 8 s on 4 vCPUs (Intel Xeon).", "The learned potential PET-OMat, screening and relaxations of candidate slabs, 4 runs (at most 112 atoms): from 38 s (1 face) to 6.5 min (15 faces) on 16 vCPUs, summing to 10 min.", "r²SCAN relaxation in a fixed cell, 3 runs (cell with vacuum): from 26 s (63 atoms, 25 k-points, 6 steps) to 1.9 min (45 atoms, 35 k-points, 7 steps) on 16 vCPUs (Intel Xeon), summing to 2.9 min.", "r²SCAN single point, 5 runs: from 20 s (63 atoms, 64 k-points, cell with vacuum) to 2.8 min (45 atoms, 80 k-points, cell with vacuum) on 16 vCPUs, summing to 5.1 min.", "r²SCAN single point (9 atoms, 2,560 k-points): 13 s on 4 vCPUs (Intel Xeon 6975P-C).", "Together these used 4.8 vCPU-hours.", "These runs were for 3 cuts of its faces together."]}}